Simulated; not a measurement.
{"formula": "SrTiAsF", "space_group": "P4/nmm", "property": "magnetic moments under pressure", "method": {"name": "r²SCAN, from cells of slightly less and more volume with the shape and atoms relaxed, at 0 K", "program": "dft", "known_error": "In our tests of r²SCAN on three strongly magnetic metals, the net moment's fall with pressure was within 12% of the measured one in two of them, but three times too small in YFe₂, and in 29 crystals whose d ln m/d ln V was 1 or more, another meta-GGA found no magnetic order in half, and typically differed by a factor of two in the rest."}, "notes": ["The remaining notes are on the crystal's structure and ground state.", "r²SCAN can give a metal moments that are too large, or that the real one lacks, and can choose the wrong order."], "caution": "Some of these results are doubtful; see the notes after them.", "structure": {"origin_choice": 2, "cell": {"a": 4.096, "c": 9.456}, "sites": [["Sr", "2c", 0.25, 0.25, 0.3527], ["Ti", "2a", 0.75, 0.25, 0], ["As", "2c", 0.25, 0.25, 0.8242], ["F", "2b", 0.75, 0.25, 0.5]], "relaxed_in": "r²SCAN", "starting_structure": "a calculated one from the Open Quantum Materials Database"}, "values": {"log_moment_slope_with_log_volume": null, "hydrostatic_bulk_modulus_GPa": 66.3}, "ground_state": {"method": "r²SCAN", "program": "dft", "energy_above_hull_meV_per_atom": 42, "magnetic_order": "ferromagnetic", "kind_of_order_is_decided_in_this_method": false}, "notes_on_the_results": {"notes": ["With 2% less and more volume (steps of 0.02 in ln V), and the shape and atoms relaxed, in the same magnetic order, the pressure changes by +1.40 and −1.25 GPa, which is a bulk modulus of 66.3 GPa. Each 1% of volume changes a by 0.30% and c by 0.39%.", "The integral of the spin density's size, which is 0.44 μB per atom, changes by −0.89% when squeezed and by +1.62% when stretched. Those make no single slope, as where the spin state changes. The squeezed side alone gives a d ln m/d ln V of 0.44 and the stretched side 0.81, and neither counts as a result.", "The remaining notes are on the crystal's structure and ground state.", "The magnetic order is undecided, since the lowest states are too close to rank with confidence."]}, "run_times": {"this_property": ["r²SCAN relaxation in a fixed cell, 5 runs (8 atoms, 576 k-points, spin-polarised): from 9 s (2 steps) to 32 s (4 steps) on 16 vCPUs (AMD EPYC), summing to 96 s."]}}